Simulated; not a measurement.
{"formula": "AgPd(IO3)3", "space_group": "P-1", "property": "relaxed structure and ground state", "method": {"name": "rVV10", "program": "VASP 6.6.1", "in_general": "The crystal is relaxed with density functional theory in VASP, a plane-wave PAW code, using rVV10, a nonlocal van der Waals functional, with spin. DFT starts from a learned potential's guess (PET-MAD or PET-OMat) where that lies near the starting structure, and from the starting structure too where the guess goes far. A few collinear magnetic orders are tried wherever a moment survives, and the relaxation keeps the starting symmetry unless such an order lowers it. All this is at 0 K, for perfectly ordered crystals, without zero-point energy, spin–orbit coupling or a Hubbard U. VASP gives the energies, forces and stresses, and our own optimiser moves the atoms and the cell, with the stress corrected for the finite cutoff."}, "structure": {"cell": {"a": 7.31, "b": 8.038, "c": 8.652, "alpha": 63.77, "beta": 76.15, "gamma": 82.4}, "sites": [["Ag", "2i", 0.3084, 0.1721, 0.1639], ["Pd", "1a", 0, 0, 0], ["Pd", "1b", 0, 0, 0.5], ["I", "2i", 0.2483, 0.6401, 0.772], ["I", "2i", 0.2816, 0.212, 0.6], ["I", "2i", 0.3071, 0.7108, 0.2148], ["O", "2i", 0.0798, 0.2316, 0.7777], ["O", "2i", 0.0939, 0.866, 0.7319], ["O", "2i", 0.1255, 0.2373, 0.4431], ["O", "2i", 0.2093, 0.559, 0.0107], ["O", "2i", 0.2802, 0.9338, 0.0114], ["O", "2i", 0.3189, 0.4595, 0.5095], ["O", "2i", 0.3403, 0.8354, 0.3424], ["O", "2i", 0.4398, 0.3343, 0.8649], ["O", "2i", 0.476, 0.7617, 0.6878]], "relaxed_in": "rVV10", "starting_structure": "a measured one from the Crystallography Open Database", "before_relaxation": {"space_group": "P-1", "cell": {"a": 7.315, "b": 7.991, "c": 8.575, "alpha": 63.75, "beta": 76.59, "gamma": 82.27}, "sites": [["Ag", "2i", 0.3167, 0.1786, 0.1575], ["Pd", "1a", 0, 0, 0], ["Pd", "1b", 0, 0, 0.5], ["I", "2i", 0.2465, 0.644, 0.768], ["I", "2i", 0.2798, 0.2091, 0.603], ["I", "2i", 0.3058, 0.7156, 0.2144], ["O", "2i", 0.0791, 0.2238, 0.7721], ["O", "2i", 0.0894, 0.8586, 0.731], ["O", "2i", 0.1405, 0.2263, 0.4422], ["O", "2i", 0.2136, 0.5601, 0.0035], ["O", "2i", 0.2738, 0.9311, 0.0134], ["O", "2i", 0.3214, 0.4513, 0.5092], ["O", "2i", 0.325, 0.8335, 0.3455], ["O", "2i", 0.4461, 0.3266, 0.8576], ["O", "2i", 0.4625, 0.7641, 0.6871]]}}, "values": {"volume_Å3_per_atom": 15.81, "density_g_per_cm3": 5.55, "formation_energy_eV_per_atom": -0.401, "band_gap_eV": 1.35, "least_direct_gap_eV": 1.41, "magnetic_order": "none"}, "measured": ["Measured at 173 K: a = 7.315 Å, b = 7.991 Å, c = 8.575 Å, α = 63.75°, β = 76.59° and γ = 82.27° (Sun et al., Inorganic Chemistry, 2010; COD 4316839). The relaxed volume is 1.3% larger. In the measured cell, the relaxed fractional coordinates put every atom within 0.14 Å of its measured place."], "notes_on_the_results": {"notes": ["Relaxed AgPd(IO₃)₃: space group P-1, 28 atoms in the primitive cell, 15.81 Å³ per atom, 5.55 g/cm³", "Neighbours: Ag has 7 O at 2.34 to 2.88 Å and 1 Pd at 3.10 Å [1 more O at 3.22 Å]. Pd1 has 6 O (2 at 2.02, 2 at 2.06 and 2 at 2.87 Å) [PdO₄ square]. Pd2 has 4 O (2 at 2.03 and 2 at 2.05 Å) and 2 Ag at 3.10 Å [PdO₄ square]. I1 and I2 have 3 O at 1.82 to 1.94 Å [IO₃ trigonal pyramid]. I3 has 4 O (2 at 1.86, 1 at 1.91 and 1 at 2.47 Å) [IO₃ trigonal pyramid]. O1 has 1 I at 1.91 Å and 1 Pd at 2.02 Å (I–O–Pd 119°). O2 has 1 I at 1.94 Å, 2 Pd at 2.05 and 2.87 Å and 1 Ag at 2.88 Å. O3 and O5 have 1 I at 1.90 to 1.91 Å, 1 Pd at 2.03 to 2.06 Å (I–O–Pd 111 to 115°) and 1 Ag at 2.70 to 2.81 Å. O4 has 1 I at 1.83 Å and 1 Ag at 2.86 Å (I–O–Ag 109°). O6 has 2 I at 1.82 and 2.47 Å (131° apart). O7, O8 and O9 have 1 I at 1.86 Å and 1 Ag at 2.34 to 2.49 Å (I–O–Ag 109 to 133°).", "The strongest bonds, judged by their lengths, form a three-dimensional network, which would be layers without the I–O bonds of 2.47 Å or more.", "Formation energy: −0.401 eV per atom, from fcc Ag (space group Fm-3m), fcc Pd (space group Fm-3m, ferromagnetic in rVV10, unlike the real metal), solid I₂ (space group Cmce) and O₂ molecules.", "Magnetism: no moments survive from a start with parallel spins.", "Band gap (rVV10): 1.35 eV, indirect, from the zone-boundary point k = (0, 0.5, 0) to the zone-boundary point k = (0.5, 0, 0.5). The least direct gap is 1.41 eV, at the zone-boundary point k = (0.5, 0, 0.5). Here k is in the reciprocal axes of the conventional cell."]}, "run_times": {"this_calculation": ["The learned potential PET-MAD, first guess at the structure, which DFT may not use (28 atoms): 18 s on 4 vCPUs (Intel Xeon).", "VASP, rVV10 single point, 2 runs (28 atoms): 2.0 min (12 k-points, spin-polarised, light settings) and 4.5 min (60 k-points) on 32 vCPUs.", "The learned potential PET-OMat, finite-difference Hessian to precondition DFT's relaxation (28 atoms): 12 s on 4 vCPUs (Intel Xeon).", "VASP, rVV10 relaxation (28 atoms, 12 k-points, 5 steps): 8.9 min on 32 vCPUs (AMD EPYC).", "VASP, rVV10 single point with band energies (28 atoms, 36 k-points, bands at 155 k-points): 17 min on 32 vCPUs (AMD EPYC).", "Together these used 18 vCPU-hours."]}}